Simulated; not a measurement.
{"formula": "NiV2Te4", "space_group": "C2/m", "property": "electric field gradients and quadrupole couplings", "method": {"name": "r²SCAN", "program": "our DFT code", "known_error": "In our tests on 74 crystals, none a known magnet or with a U, 83 quadrupole couplings lay typically 10% from the measured ones, but small ones can be far off, and in four salts with nearly degenerate d orbitals Fe's Mössbauer splittings were mostly 1.6 to 3 times too large."}, "notes": ["The gradients are for atoms at rest. Vzz is the tensor's principal value of largest size. A coupling is the size of eQVzz/h, for the isotope's tabulated quadrupole moment Q (Stone, IAEA, INDC(NDS)-0833, 2021). A site's number counts its element's sites in the structure's order.", "Spin–orbit coupling is left out, which can move the gradients at and beside Te. In our tests it moved some heavy elements' by next to nothing, and Bi's in Bi₂Se₃ by over half.", "The gradient at Ni is less sure than the known error says. In our repeats of gradients over 0.3 × 10²¹ V/m² that passed our other checks, our DFT code's and VASP's sizes differed by over a quarter at 17 of 48 sites of Ni and 12 of 44 of Ir, against 4% of all others.", "The remaining notes are on the crystal's structure and ground state.", "r²SCAN can give a metal moments that are too large, or that the real one lacks, and can choose the wrong order."], "caution": "Some of these results are doubtful; see the notes after them.", "values": {"sites": {"Ni": {"Vzz_1e21_V_per_m2": -2.43, "asymmetry": 0.48, "isotope": "61Ni", "quadrupole_coupling_size_MHz": 9.53, "highest_NQR_line_MHz": 4.94}, "V": {"Vzz_1e21_V_per_m2": 1.64, "asymmetry": 0.29, "Vzz_axis": "towards a neighbouring Te", "isotope": "51V", "quadrupole_coupling_size_MHz": 2.07, "highest_NQR_line_MHz": 0.439}, "Te1": {"Vzz_1e21_V_per_m2": 16.1, "asymmetry": 0.05}, "Te2": {"Vzz_1e21_V_per_m2": -18.0, "asymmetry": 0.0}}}, "structure": {"cell": {"a": 13.9, "b": 3.936, "c": 6.697, "beta": 117.46}, "sites": [["Ni", "2a", 0, 0, 0], ["V", "4i", 0.2569, 0, 0.2994], ["Te", "4i", 0.108, 0, 0.444], ["Te", "4i", 0.3646, 0, 0.0226]], "relaxed_in": "r²SCAN", "starting_structure": "a calculated one from the Alexandria database"}, "ground_state": {"method": "r²SCAN", "program": "our DFT code", "energy_above_hull_meV_per_atom": 52, "magnetic_order": "antiferromagnetic", "kind_of_order_is_decided_in_this_method": false}, "notes_on_the_results": {"notes": ["By Löwdin's projections, V's d orbitals hold 3.87 electrons, and dxy + dx²−y² − (dxz + dyz)/2 − dz² is +0.14, with z along the axis of Vzz. These counts move charge from anions to cations, so they compare only between sites with like neighbours, and to about 0.03 electron. A positive imbalance makes Vzz more positive, but uneven p orbitals, which aren't counted, often outweigh it.", "At Ni, Te1 and Te2, a coarser mesh of k-points may change the gradient by up to a quarter, or by 0.04 × 10²¹ V/m² where it is small.", "The gradients are those of the magnetic state, whose order, uneven filling of the orbitals or slight distortion can give a site a gradient or an asymmetry that the structure's symmetry forbids. Where it makes a site's atoms differ, the largest is given. Vzz runs from +8.4 to +16.1 at Te1 and from −18.0 to −13.2 at Te2. An NQR line leaves out the hyperfine field of that order, which would split it.", "The remaining notes are on the crystal's structure and ground state.", "The magnetic order is undecided, since the lowest states are too close to rank with confidence.", "In its magnetic order, a distortion shifts atoms by up to 0.03 Å, which is averaged out in the structure that is given."]}, "run_times": {"this_property": ["Our DFT code, r²SCAN single point with electric field gradients, 2 runs (14 atoms, spin-polarised): 2.5 min (270 k-points) and 4.8 min (576 k-points) on 16 vCPUs (AMD EPYC).", "Our DFT code, r²SCAN single point (14 atoms, 256 k-points, spin-polarised): 2.5 min on 16 vCPUs (AMD EPYC).", "Together these used 2.6 vCPU-hours."]}}